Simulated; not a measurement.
{"material": "amorphous B₀.₆Ti₀.₄O₁.₄₆N₀.₁₆ on InP", "family": "amorphous insulators on silicon, germanium and other cubic channels", "design": {"channel": "InP", "host": "B", "guest": "Ti", "share": 0.4, "nitrogen": 0.1}, "what": "one cell of amorphous B₀.₆Ti₀.₄O₁.₄₆N₀.₁₆", "formula": "Ti18B27N7O66", "method": "Quenched from the melt with the learned potential PET-MAD, which also gave the vibrations, and relaxed with its cell in r²SCAN (our DFT code). The gap with vibrations is from one snapshot, so its difference from the gap at rest is noisy. A gap is at Γ. It passes over one filled level for every 20 anions, and up to as many empty ones that are spread over fewer than ten atoms. The optical permittivity is from r²SCAN in VASP.", "check_against_measurements": {"summary": "This method failed its check, against internal photoemission from one group on 12 channels and photoemission from seven groups on silicon. Between channels, a change in the insulator's conduction edge over the channel's valence edge was 0.68 eV off (root mean square), where 0.5 was allowed and predicting no change gives 0.70. A change of insulator was 0.69 eV off for electrons, against 0.64, and 0.87 for holes, against 0.92. Without silica, both were about twice as far off as predicting no change. Against internal photoemission, the conduction edges of insulators other than silica lay 0.5 eV too low on silicon, on average, and 0.5 eV too high on germanium. Barriers for holes were 0.7 eV too high on average, and Al₂O₃'s and HfO₂'s on silicon 0.9 to 2.3 eV too high. Nine of the alloy channels weren't compared, SiGe among them. The channel's gap, which the barrier for electrons subtracts, is unchecked, as are the density, the permittivity and the bonds.", "properties": {}}, "caveats": ["By our own rule, a cell is partly crystallised if its cations' strongest Bragg peak is over half a perfect crystal's. Glassy ones have 0.15 to 0.4 of it, and some lie between.", "The hybrid's gaps of these glasses can miss those of real films by about 2 eV either way. Silica's is 9.9 eV against a measured 8.9 (Afanas'ev and Stesmans, 2000)."], "quench_ps": 13.8, "partly_crystallised": false, "density_g_cm3": 2.275, "optical_permittivity_zz": 3.107, "gap_ev": {"r2scan": 3.137, "hse06": 4.322, "dielectric_dependent_pbe0": 5.855, "dielectric_dependent_pbe0_with_vibrations": 5.551}, "cations": {"B": {"anions_around": 2.926, "median_bond_angstrom": 1.374}, "Ti": {"anions_around": 5.167, "median_bond_angstrom": 1.883}}, "largest_force_left_ev_angstrom": 0.052, "structure_from_learned_potential": {"lattice_angstrom": [[11.956, 0.0, 0.0], [0.0, 11.956, 0.0], [0.0, 0.0, 11.956]], "sites_fractional": [["B", 0.6322, 0.2121, 0.9786], ["O", 0.221, 0.7315, 0.4451], ["B", 0.4858, 0.1298, 0.3988], ["O", 0.5679, 0.468, 0.5322], ["O", 0.166, 0.8753, 0.6548], ["O", 0.9326, 0.8471, 0.1554], ["O", 0.2075, 0.2604, 0.019], ["B", 0.8674, 0.9172, 0.3924], ["O", 0.5315, 0.1418, 0.7064], ["B", 0.3551, 0.6996, 0.807], ["N", 0.9335, 0.8215, 0.3602], ["O", 0.6567, 0.0316, 0.8095], ["O", 0.9015, 0.6081, 0.4491], ["N", 0.8298, 0.9153, 0.5035], ["Ti", 0.8732, 0.1408, 0.0078], ["O", 0.5364, 0.6285, 0.3674], ["O", 0.1173, 0.3889, 0.1972], ["O", 0.7307, 0.3679, 0.5885], ["O", 0.2948, 0.0263, 0.6561], ["O", 0.9209, 0.4214, 0.5992], ["O", 0.8732, 0.0056, 0.6787], ["O", 0.5867, 0.9071, 0.3366], ["O", 0.9547, 0.2336, 0.7067], ["O", 0.2209, 0.1155, 0.2042], ["O", 0.0054, 0.1698, 0.3534], ["B", 0.1861, 0.2719, 0.9064], ["Ti", 0.0165, 0.3853, 0.7097], ["O", 0.7056, 0.8236, 0.1312], ["B", 0.8303, 0.3411, 0.1233], ["B", 0.9109, 0.5073, 0.3962], ["Ti", 0.5373, 0.937, 0.1591], ["O", 0.2491, 0.6664, 0.8053], ["Ti", 0.9702, 0.0994, 0.75], ["O", 0.2441, 0.2182, 0.8275], ["O", 0.5599, 0.3353, 0.6786], ["O", 0.4949, 0.9308, 0.6254], ["B", 0.4872, 0.2488, 0.671], ["Ti", 0.6599, 0.5103, 0.1832], ["O", 0.5913, 0.2419, 0.0806], ["O", 0.7281, 0.1747, 0.3712], ["O", 0.5706, 0.1227, 0.4818], ["B", 0.308, 0.0537, 0.1867], ["B", 0.8275, 0.4039, 0.5387], ["O", 0.9186, 0.3105, 0.0561], ["Ti", 0.8653, 0.7485, 0.4998], ["O", 0.8379, 0.4216, 0.4252], ["N", 0.399, 0.9968, 0.1711], ["O", 0.9862, 0.487, 0.311], ["Ti", 0.677, 0.9206, 0.9097], ["O", 0.0441, 0.569, 0.9501], ["B", 0.2626, 0.3807, 0.367], ["O", 0.7912, 0.2652, 0.2026], ["O", 0.3549, 0.609, 0.5254], ["B", 0.816, 0.0066, 0.5795], ["B", 0.0713, 0.8075, 0.6573], ["B", 0.62, 0.3918, 0.5984], ["Ti", 0.4563, 0.5289, 0.45], ["B", 0.5875, 0.1205, 0.805], ["B", 0.3155, 0.7156, 0.5054], ["N", 0.6983, 0.7424, 0.4246], ["O", 0.5623, 0.1913, 0.8908], ["Ti", 0.8757, 0.1472, 0.2898], ["B", 0.6866, 0.1307, 0.4679], ["B", 0.0903, 0.4426, 0.2969], ["O", 0.0985, 0.3436, 0.8786], ["O", 0.5408, 0.4215, 0.2276], ["O", 0.1442, 0.9711, 0.397], ["O", 0.7447, 0.2057, 0.9604], ["O", 0.9139, 0.0906, 0.1495], ["O", 0.0938, 0.7803, 0.2579], ["O", 0.2396, 0.2705, 0.3388], ["N", 0.383, 0.2328, 0.6202], ["O", 0.6695, 0.052, 0.1845], ["O", 0.3642, 0.3482, 0.1688], ["O", 0.1174, 0.0618, 0.715], ["O", 0.5066, 0.1824, 0.3014], ["O", 0.8393, 0.9934, 0.3102], ["O", 0.9714, 0.1114, 0.9043], ["B", 0.6184, 0.7446, 0.1247], ["O", 0.9071, 0.4223, 0.8363], ["Ti", 0.4278, 0.0651, 0.5899], ["Ti", 0.1078, 0.8251, 0.408], ["Ti", 0.0991, 0.6348, 0.8202], ["O", 0.5151, 0.7844, 0.1452], ["O", 0.8207, 0.7346, 0.6565], ["Ti", 0.1582, 0.128, 0.3894], ["Ti", 0.9879, 0.4257, 0.9522], ["O", 0.0356, 0.7632, 0.7552], ["O", 0.1524, 0.3348, 0.6549], ["O", 0.7165, 0.5739, 0.3078], ["O", 0.6368, 0.634, 0.1029], ["O", 0.7523, 0.0996, 0.5545], ["O", 0.0742, 0.5328, 0.7223], ["O", 0.3892, 0.0833, 0.4355], ["O", 0.171, 0.4505, 0.3791], ["O", 0.1679, 0.1603, 0.5256], ["B", 0.6508, 0.6447, 0.3697], ["B", 0.43, 0.3957, 0.2515], ["O", 0.0242, 0.7868, 0.5545], ["O", 0.4312, 0.6835, 0.8954], ["Ti", 0.2275, 0.2831, 0.1663], ["N", 0.3775, 0.4219, 0.3582], ["B", 0.6397, 0.8326, 0.3877], ["O", 0.3743, 0.8069, 0.5397], ["B", 0.985, 0.8102, 0.2496], ["B", 0.8212, 0.7845, 0.7505], ["Ti", 0.2346, 0.2111, 0.6695], ["B", 0.1901, 0.9831, 0.6756], ["N", 0.4276, 0.769, 0.7348], ["O", 0.5991, 0.7966, 0.8606], ["O", 0.8025, 0.9895, 0.0029], ["O", 0.5737, 0.9625, 0.0096], ["B", 0.4334, 0.8333, 0.6345], ["Ti", 0.8119, 0.9382, 0.1461], ["O", 0.7789, 0.4414, 0.1122], ["Ti", 0.6355, 0.1918, 0.2182], ["B", 0.4995, 0.7557, 0.8333], ["O", 0.8103, 0.8332, 0.8428]]}, "structure_after_r2scan": {"lattice_angstrom": [[11.457, -0.08, 0.281], [-0.08, 11.99, -0.09], [0.281, -0.09, 12.267]], "sites_fractional": [["B", 0.6308, 0.1948, 0.9765], ["O", 0.227, 0.7285, 0.4514], ["B", 0.4726, 0.136, 0.3931], ["O", 0.5533, 0.4378, 0.5433], ["O", 0.1471, 0.8739, 0.6737], ["O", 0.9606, 0.8464, 0.1521], ["O", 0.2036, 0.2751, 0.0117], ["B", 0.8774, 0.918, 0.3831], ["O", 0.5275, 0.1333, 0.7135], ["B", 0.3243, 0.74, 0.8276], ["N", 0.949, 0.8244, 0.3544], ["O", 0.6528, 0.0168, 0.8081], ["O", 0.8993, 0.6146, 0.4517], ["N", 0.835, 0.9235, 0.4919], ["Ti", 0.8794, 0.1224, 0.9972], ["O", 0.5442, 0.6076, 0.3809], ["O", 0.1077, 0.3794, 0.2006], ["O", 0.7305, 0.3966, 0.6293], ["O", 0.2924, 0.0069, 0.6342], ["O", 0.9295, 0.4472, 0.6167], ["O", 0.867, 0.0191, 0.6637], ["O", 0.5844, 0.9054, 0.3359], ["O", 0.9659, 0.2505, 0.712], ["O", 0.2296, 0.1181, 0.1814], ["O", 0.0171, 0.1573, 0.3428], ["B", 0.1727, 0.2879, 0.9057], ["Ti", 0.0208, 0.405, 0.7238], ["O", 0.7237, 0.8117, 0.1447], ["B", 0.8468, 0.3259, 0.1145], ["B", 0.9047, 0.5101, 0.4084], ["Ti", 0.5465, 0.9204, 0.16], ["O", 0.2082, 0.7251, 0.8417], ["Ti", 0.9637, 0.1103, 0.7396], ["O", 0.2188, 0.2256, 0.8225], ["O", 0.5541, 0.3293, 0.7037], ["O", 0.5009, 0.9315, 0.6195], ["B", 0.4825, 0.2407, 0.6877], ["Ti", 0.6848, 0.504, 0.1768], ["O", 0.5944, 0.2306, 0.0783], ["O", 0.7291, 0.1682, 0.3594], ["O", 0.5602, 0.1238, 0.4716], ["B", 0.3159, 0.0505, 0.1725], ["B", 0.828, 0.425, 0.5673], ["O", 0.9292, 0.2863, 0.0414], ["Ti", 0.8562, 0.7558, 0.4987], ["O", 0.831, 0.4292, 0.4554], ["N", 0.4049, 0.9847, 0.1713], ["O", 0.9752, 0.4792, 0.3191], ["Ti", 0.6845, 0.9011, 0.8964], ["O", 0.0105, 0.5855, 0.965], ["B", 0.2632, 0.3763, 0.3579], ["O", 0.7972, 0.2631, 0.1977], ["O", 0.3481, 0.5958, 0.5301], ["B", 0.8135, 0.014, 0.5658], ["B", 0.0525, 0.8107, 0.6505], ["B", 0.6126, 0.3902, 0.6232], ["Ti", 0.4547, 0.511, 0.4587], ["B", 0.5816, 0.1049, 0.8083], ["B", 0.3186, 0.7051, 0.5121], ["N", 0.6994, 0.7419, 0.4143], ["O", 0.5536, 0.1709, 0.8976], ["Ti", 0.8869, 0.1395, 0.279], ["B", 0.6822, 0.13, 0.4553], ["B", 0.0822, 0.4337, 0.2992], ["O", 0.0898, 0.3682, 0.8854], ["O", 0.5544, 0.4217, 0.2165], ["O", 0.1584, 0.9742, 0.4101], ["O", 0.7476, 0.1846, 0.9508], ["O", 0.923, 0.0846, 0.1383], ["O", 0.1231, 0.7897, 0.2566], ["O", 0.2428, 0.2666, 0.3266], ["N", 0.38, 0.2238, 0.6311], ["O", 0.6725, 0.0439, 0.1787], ["O", 0.3672, 0.3561, 0.1621], ["O", 0.1149, 0.0708, 0.6957], ["O", 0.5004, 0.1844, 0.2974], ["O", 0.8452, 0.987, 0.2997], ["O", 0.9783, 0.0984, 0.8861], ["B", 0.635, 0.7318, 0.1347], ["O", 0.8882, 0.4328, 0.8434], ["Ti", 0.4294, 0.0634, 0.5862], ["Ti", 0.1219, 0.8278, 0.4051], ["Ti", 0.0659, 0.6585, 0.8441], ["O", 0.5263, 0.7643, 0.1631], ["O", 0.8113, 0.7531, 0.6468], ["Ti", 0.1795, 0.1299, 0.3966], ["Ti", 0.959, 0.4369, 0.9605], ["O", 0.9876, 0.7663, 0.7412], ["O", 0.1651, 0.3646, 0.6615], ["O", 0.7297, 0.5707, 0.3006], ["O", 0.6592, 0.6241, 0.0997], ["O", 0.7452, 0.1036, 0.5415], ["O", 0.081, 0.5536, 0.7498], ["O", 0.3692, 0.0952, 0.4339], ["O", 0.1672, 0.4428, 0.3751], ["O", 0.1609, 0.183, 0.5239], ["B", 0.6589, 0.6379, 0.3675], ["B", 0.4368, 0.3981, 0.243], ["O", 0.0223, 0.793, 0.5479], ["O", 0.4048, 0.7105, 0.9042], ["Ti", 0.228, 0.2831, 0.1557], ["N", 0.3831, 0.418, 0.3507], ["B", 0.6373, 0.8299, 0.3816], ["O", 0.3852, 0.7911, 0.5491], ["B", 0.0087, 0.8142, 0.2468], ["B", 0.8594, 0.7808, 0.7419], ["Ti", 0.2191, 0.2273, 0.6691], ["B", 0.1819, 0.9814, 0.6669], ["N", 0.4039, 0.7966, 0.7481], ["O", 0.5965, 0.7866, 0.8426], ["O", 0.8149, 0.9725, 0.9998], ["O", 0.5855, 0.9285, 0.013], ["B", 0.4293, 0.839, 0.6401], ["Ti", 0.8313, 0.9295, 0.142], ["O", 0.8145, 0.4347, 0.0978], ["Ti", 0.6371, 0.183, 0.2116], ["B", 0.4831, 0.7681, 0.8334], ["O", 0.8175, 0.8196, 0.8372]]}, "run_times": ["r²SCAN and HSE06 on the channel's crystal in our DFT code (8 atoms): 28 s on 16 vCPUs (AMD EPYC).", "melt, quench and vibrations of the glass with PET-MAD, 6 runs (118 atoms): 1,337 to 2,561 s each on 4 vCPUs (AMD EPYC, Intel Xeon).", "r²SCAN relaxation of the glass in our DFT code, 6 runs (118 atoms): 423 to 1,026 s each on 16 vCPUs (AMD EPYC, Intel Xeon).", "levels of the glass in our DFT code, once with HSE06 and twice with dielectric-dependent PBE0, 6 runs (118 atoms): 294 to 524 s each on 16 vCPUs (AMD EPYC, Intel Xeon).", "melt and quench of the insulator on the channel with PET-MAD, 10 runs (270 atoms): 681 to 2,494 s each on 16 vCPUs (AMD EPYC, Intel Xeon).", "r²SCAN relaxation of the stack in our DFT code, 10 runs (270 atoms): 243 to 855 s each on 16 vCPUs (AMD EPYC, Intel Xeon)."]}